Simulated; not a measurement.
{"formula": "Fe3Cr2P6TeO24", "space_group": "R3", "property": "magnetic ground state among collinear orders", "method": {"name": "r²SCAN+U (U = 2.5 eV on Fe and 1 eV on Cr)", "program": "dft", "known_error": "On oxides and halides with a U in our tests, it told rightly whether a magnet has a net moment or is an antiferromagnet in 158 of 184, missed measured ordered moments by 0.3 μB on average, and gave an order to 10 of 11 that really have none. Its competing phases and elements may have used any of our builds. Put on one zero, their energies agreed within 0.13 meV per atom in nine of ten, but about one magnetic run in fifty ended in another state."}, "notes": ["The moments are spins alone, and a site's is that within a sphere whose radius is about 0.4 of its atom's shortest bond.", "A label such as Fe1 counts that element's sites, in the structure's order.", "The values with spin–orbit coupling rest on a further run, with no atom moved and the spins started along c. All the others leave it out.", "In our tests on oxides, the gap in r²SCAN with a U missed measured ones by 0.5 eV on average, and was about as often too wide as too narrow."], "caution": "Some of these results are doubtful; see the notes after them.", "values": {"magnetic_order": "ferrimagnetic", "kind_of_order_is_decided_in_this_method": false, "net_moment_μB_per_formula_unit": 0.0, "site_moments_μB": {"Fe1": 3.47, "Fe2": -4.0, "Fe3": -3.98, "Cr1": 2.52, "Cr2": 2.43, "O1": -0.06, "O4": -0.08, "O6": -0.09, "O8": -0.06}, "with_spin_orbit": {"sizes_of_spin_moments_μB": {"Fe": {"from": 3.47, "to": 4.0}, "Cr": 2.48}}, "without_it_on_the_same_k_points": {"sizes_of_spin_moments_μB": {"Fe": {"from": 3.47, "to": 4.0}, "Cr": 2.48}}, "list_of_orders": [{"order": "spins opposed in none of the Cr2–Fe1 pairs at 2.82 Å, all of the Cr1–Fe2 pairs at 2.97 Å, all of the Cr1–Fe3 pairs at 2.98 Å, none of the Fe1–Fe2 pairs at 3.93 Å and 2/3 of the Cr2–Fe2 pairs at 5.03 Å", "energy_meV_per_magnetic_atom": -6.2}, {"order": "spins opposed in none of the Cr2–Fe1 pairs at 2.82 Å, all of the Cr1–Fe2 pairs at 2.97 Å, all of the Cr1–Fe3 pairs at 2.98 Å, none of the Fe1–Fe2 pairs at 3.93 Å and all of the Cr2–Fe2 pairs at 5.03 Å", "energy_meV_per_magnetic_atom": -5.9}, {"order": "spins opposed in none of the Cr2–Fe1 pairs at 2.82 Å, none of the Cr1–Fe2 pairs at 2.97 Å, all of the Cr1–Fe3 pairs at 2.98 Å, none of the Fe1–Fe2 pairs at 3.93 Å and none of the Cr2–Fe2 pairs at 5.03 Å", "energy_meV_per_magnetic_atom": -5.8}, {"order": "the ground state's order (spins opposed in none of the Cr2–Fe1 pairs at 2.82 Å, all of the Cr1–Fe2 pairs at 2.97 Å, all of the Cr1–Fe3 pairs at 2.98 Å, all of the Fe1–Fe2 pairs at 3.93 Å and all of the Cr2–Fe2 pairs at 5.03 Å)", "energy_meV_per_magnetic_atom": -4.9}, {"order": "spins opposed in all of the Cr2–Fe1 pairs at 2.82 Å, all of the Cr1–Fe2 pairs at 2.97 Å, all of the Cr1–Fe3 pairs at 2.98 Å, none of the Fe1–Fe2 pairs at 3.93 Å and none of the Cr2–Fe2 pairs at 5.03 Å", "energy_meV_per_magnetic_atom": -1.8}, {"order": "parallel spins", "energy_meV_per_magnetic_atom": 0}, {"order": "Cr opposed to Fe (spins opposed in all of the Cr2–Fe1 pairs at 2.82 Å, all of the Cr1–Fe2 pairs at 2.97 Å, all of the Cr1–Fe3 pairs at 2.98 Å, none of the Fe1–Fe2 pairs at 3.93 Å and all of the Cr2–Fe2 pairs at 5.03 Å)", "energy_meV_per_magnetic_atom": 2.0}]}, "structure": {"cell": {"a": 8.697, "c": 19.489}, "sites": [["Fe", "3a", 0, 0, 0], ["Fe", "3a", 0, 0, 0.2022], ["Fe", "3a", 0, 0, 0.5069], ["Cr", "3a", 0, 0, 0.3544], ["Cr", "3a", 0, 0, 0.8559], ["P", "9b", 0.0059, 0.6976, 0.0991], ["P", "9b", 0.0223, 0.3494, 0.2744], ["Te", "3a", 0, 0, 0.6999], ["O", "9b", -0.0119, 0.1566, 0.2801], ["O", "9b", 0.0032, 0.2488, 0.6802], ["O", "9b", 0.0072, 0.8363, 0.7788], ["O", "9b", 0.0072, 0.8024, 0.161], ["O", "9b", 0.1086, 0.6619, 0.6989], ["O", "9b", 0.1646, 0.4604, 0.2225], ["O", "9b", 0.1601, 0.4853, 0.5858], ["O", "9b", 0.1623, 0.6589, 0.0963]], "relaxed_in": "r²SCAN+U (U = 2.5 eV on Fe and 1 eV on Cr)", "starting_structure": "a calculated one from the Materials Project"}, "ground_state": {"method": "r²SCAN+U", "program": "dft", "energy_above_hull_meV_per_atom": 87}, "notes_on_the_results": {"notes": ["By their coarse meshes of k-points, the list's energies can be several meV off.", "The crystal's relaxation moved far from the starting structure.", "The magnetic order is undecided, since the lowest states are too close to rank with confidence. One of them has a net moment of 10.0 μB per formula unit, and the values are for another. Spins are parallel out to 2.81 Å, and opposed in all of the Cr1–Fe2 pairs at 2.97 Å and in all of the Cr1–Fe3 pairs at 2.97 Å.", "No state is clearly lower than this one, of those found from 43 collinear starts. The list's distances and energies, per Fe or Cr atom, are from rougher runs with fewer k-points, on the structure relaxed from parallel spins. With the two compared states relaxed and with the full k-points, this state lies 5.4 meV per Fe or Cr atom below parallel spins. The list leaves out further states, from −5.4 up.", "The electrons with a U may settle in several states, and this is the lowest that a search found in this cell. A run that starts from free atoms' orbitals, with high parallel spins, ends instead in a metal. Before DFT's relaxation, which may have begun from a structure that a learned potential had relaxed, that lies 4 meV per atom above the lowest state that a search of the orbitals finds."]}}